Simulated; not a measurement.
{"formula": "Y3Al5O12", "space_group": "Ia-3d", "property": "a dopant's or impurity's charge states, levels and formation energy", "of": {"defect": "Sb on Al's site", "site": ["Al", "16a", 0, 0, 0]}, "series": ["Guests on Al's site in Y3Al5O12 (Ia-3d)", "Sb on Al's site in different crystals"], "results": {"r²SCAN": {"method": {"name": "r²SCAN supercell at one k-point, searched from several starting structures in PBEsol, corrected for its size, and set against HSE06's band edges, with the energies of the states that are stable or nearly so from a larger supercell of 160 atoms", "program": "VASP 6.6.1 for the supercells and the alignment of the band edges, and our DFT code for the host's permittivities, gap in HSE06 and competing phases, with our own scripts for the search, the relaxations and the size correction", "known_error": "As it's run here, against 16 measured levels of s and p elements on a site (12 in Si or Ge), this method was 0.09 eV off on average, or 7% of the gap (34% at worst), where guessing mid-gap is 31% off. That passed our mark. It gave no value for 2 more. The tests of the method as it's run here weren't blind: the calculation, and our rules for which values count, were refined after results on those cases had been seen, though nothing was fitted to them. Formation energies were checked only for 8 interstitial 3d metals in Si, and were 0.43 eV (16%) from measured ones on average, and mostly too low.", "formation_energies": "They are VASP's, all raised by 0.01 eV, which is our DFT code's difference from it on single points at a charge of +2, each with its own elements. That is because VASP's PAW files here are lighter."}, "values": {"host_band_gap_in_HSE06_eV": 6.25, "stable_charges": [2, 0], "further_charges_may_be_stable": true, "transition_levels": [{"charges": "+2/0", "above_valence_band_eV": 4.13, "below_conduction_band_eV": 2.13}], "formation_energy_with_fermi_level_at_valence_band_top_eV": {"+2": -5.39, "+1": -0.98, "0": 2.87}, "formation_energy_with_fermi_level_in_mid_gap_eV": 0.87, "growth_for_these_energies": {"favours_the_defect": "most", "chemical_potentials_from_elements_at_0_K_eV": {"Sb": -0.47, "Al": -5.13}, "in_equilibrium_with": ["solid Y₃Sb₅O₁₂ from the Materials Project"]}, "capture_of_a_carrier": {"charge_before": 0, "captures": "hole", "zero_phonon_line_eV": 3.85, "relaxation_energy_eV": 1.26, "mean_phonon_energy_meV": 69, "huang_rhys_factor": 18.4, "classical_barrier_to_nonradiative_capture_eV": 1.33, "emission_peak_if_radiative_eV": 2.59, "emission_width_at_300_K_eV": 0.74}}, "bader_charges": {"method": "Bader's partition of r²SCAN's density in our DFT code, on VASP's structures and spins, in units of e. They are usually much smaller than formal charges.", "by_the_cell's_charge": {"+2": {"guest": 3.17, "atom_that_it_replaces": 2.61, "nearest_neighbours": [{"element": "O", "count": 6, "mean_charge": -1.5, "in_the_perfect_crystal": -1.64}]}, "0": {"guest": 2.03, "atom_that_it_replaces": 2.61, "nearest_neighbours": [{"element": "O", "count": 6, "mean_charge": -1.54, "in_the_perfect_crystal": -1.64}]}}}, "second_code": {"method": "Our DFT code repeated the stable states in r²SCAN as single points on VASP's structures and spins, with its own PAW files and its own energies of the elements. It then searched each for a lower electronic state, with the spin free and the atoms held. The structures, the band edges, any change in a larger supercell and any hydrogen-like estimate are taken from the first calculation, so those aren't checked.", "levels_above_valence_band": {"(+2/0)": {"VASP_eV": 4.13, "dft_eV": 4.16, "difference_as_percent_of_the_gap": 0.6}}, "formation_energy_from_the_elements_in_mid_gap": {"VASP_eV": 5.52, "dft_eV": 5.52, "difference_as_percent": 0.1}, "search_by_charge": {"+2": "It found no state more than 0.05 eV lower.", "0": "It found no state more than 0.05 eV lower."}}, "g0w0": {"method": "Our DFT code ran G₀W₀ from r²SCAN, without spin–orbit coupling, on the host's own cell, with a k-mesh of 2×2×2, and on the defect's closed shells, with the supercell's 80 sites and one k-point. A closed shell's quasiparticle gives the level with the atoms held, and our own code corrects that for the cell's size, taking its charge as a point. VASP's energy of the relaxation that follows is added where an electron leaves, and subtracted where one arrives. A level that takes several electrons at once is the mean of its steps. These levels weren't converged in the cell's size or checked against measurements, and a d or f level can depend strongly on the functional from which G₀W₀ starts.", "host's_gap_eV": 7.38, "levels": {"(+2/0)": {"r²SCAN's_level_as_percent_of_HSE06's_gap": 66, "G₀W₀'s_level_above_its_valence_band_eV": 4.69, "as_percent_of_its_gap": 63, "steps": [{"from_charge": 2, "to_charge": 1, "G₀W₀'s_level_with_the_atoms_held_eV": 6.59, "r²SCAN's_relaxation_energy_eV": 1.45, "change_in_a_larger_supercell_eV": -0.01}, {"from_charge": 0, "to_charge": 1, "G₀W₀'s_level_with_the_atoms_held_eV": 3.04, "r²SCAN's_relaxation_energy_eV": 1.26, "change_in_a_larger_supercell_eV": -0.06}]}}}}, "HSE06": {"method": {"name": "HSE06 supercell at one k-point, with the atoms relaxed from where r²SCAN left them after a search in PBEsol, and corrected for its size, with r²SCAN's changes of energy in a larger supercell of 160 atoms", "program": "Our DFT code, after the semilocal runs in VASP 6.6.1, with our own scripts for the search, the relaxations and the size correction", "known_error": "As it's run here, against 18 measured levels of s and p elements on a site (13 in Si or Ge), this method was 0.08 eV off on average, or 9% of the gap (36% at worst), and mostly too high, where guessing mid-gap is 32% off. That passed our mark. The tests of the method as it's run here weren't blind: the calculation, and our rules for which values count, were refined after results on those cases had been seen, though nothing was fitted to them."}, "values": {"host_band_gap_eV": 6.28, "stable_charges": [2, 0], "further_charges_may_be_stable": true, "transition_levels": [{"charges": "+2/0", "above_valence_band_eV": 4.13, "below_conduction_band_eV": 2.15}]}}, "DD-RSH-CAM": {"method": {"name": "DD-RSH-CAM supercell at one k-point, with the atoms relaxed from where r²SCAN left them after a search in PBEsol, and corrected for its size, with r²SCAN's changes of energy in a larger supercell of 160 atoms", "program": "Our DFT code, after the semilocal runs in VASP 6.6.1, with our own scripts for the search, the relaxations and the size correction", "known_error": "As it's run here, against 16 measured levels of s and p elements on a site (13 in Si or Ge), this method was 0.10 eV off on average, or 10% of the gap (42% at worst), and mostly too high, where guessing mid-gap is 31% off. That passed our mark. It gave no value for 2 more. The tests of the method as it's run here weren't blind: the calculation, and our rules for which values count, were refined after results on those cases had been seen, though nothing was fitted to them."}, "values": {"host_band_gap_eV": 8.08, "stable_charges": [2, 0], "further_charges_may_be_stable": true, "transition_levels": [{"charges": "+2/0", "above_valence_band_eV": 5.57, "below_conduction_band_eV": 2.51}]}}}, "agreement": "The functionals r²SCAN, HSE06 and DD-RSH-CAM agree that this defect can turn positive (a donor level), and that it is stable at a charge of +2 and 0. A level counts here however deep it is, and needn't dope the crystal. Further charges may be stable in each. The one level that can be compared is (+2/0): r²SCAN, HSE06 and DD-RSH-CAM put it 66%, 66% and 69% of the way up their gaps, and differ by 3% of the gap. These results aren't independent: the hybrids start from r²SCAN's structures and spins, or from each other's, and try no other charge, and r²SCAN takes HSE06's band edges.", "formation_energy_from_the_elements_in_mid_gap": {"about": "The guest comes from its element at 0 K, and any atom that it replaces returns to its own, so no compound limits their chemical potentials. The Fermi level is in the middle of HSE06's gap, and each method has its own lowest charge there. The elements have r²SCAN's structures and magnetic orders in each method, but for weak moments and moves worth under 0.05 eV, and any change that r²SCAN found in a larger supercell is added in each. Unless it's noted otherwise, the r²SCAN and rev-vdW-DF2 values are VASP's, shifted by our DFT code's difference from it on single points in r²SCAN. The HSE06 value comes from the same code and supercells as its levels, with no dispersion forces. The rev-vdW-DF2 value comes from single points in VASP on r²SCAN's structures and spins, at each charge within 0.5 eV of the lowest in r²SCAN. HSE06's and rev-vdW-DF2's formation energies haven't been checked against measurements.", "r²SCAN": {"program": "VASP, shifted towards our DFT code", "charge": 2, "energy_eV": 5.52}, "HSE06": {"program": "our DFT code", "charge": 2, "energy_eV": 5.51, "by_charge_with_fermi_level_at_valence_band_top_eV": {"+2": -0.77, "0": 7.5}}, "rev-vdW-DF2": {"program": "VASP, shifted towards our DFT code", "charge": 2, "energy_eV": 5.8}, "agreement": {"on_the_sign": "they agree", "spread_eV": 0.29, "spread_as_percent_of_the_mean_size": 5}}, "explaining_quantities": {"about": "These are for the first supercell, and the charges that came out stable, except those whose energy is only an estimate. Each functional relaxes from the last one's structure, and stops once it's predicted to gain under 8 meV more (16 in r²SCAN, after its first step), so distances may be a few hundredths of an Å off its own minimum, or still the last one's. One k-point can split bonds that should be equal, by as much as 6% for a soft centre in a narrow gap, and so a splitting of that size doesn't show a real distortion. A guest's move off its site may be false too. Orbitals are Kohn–Sham ones at the supercell's one k-point, which misses the band edges, and count from that functional's own valence-band top with no correction for the cell's charge, so they aren't transition levels. The nearest atoms needn't all be bonded.", "host_band_edges_on_r²SCAN's_structure_with_the_mean_potentials_aligned": {"r²SCAN": {"valence_band_top_eV": 0.0, "conduction_band_bottom_eV": 5.12}, "HSE06": {"valence_band_top_eV": -0.83, "conduction_band_bottom_eV": 5.42}}, "host_static_permittivity_in_r²SCAN_principal_values": [11.2, 11.2, 11.2], "r²SCAN": {"moments_and_shares": "within VASP's atomic spheres", "nearest_atoms_of_the_replaced_atom_Å": {"O": [1.92, 1.92, 1.92, 1.92, 1.92, 1.92]}, "by_charge": {"+2": {"nearest_atoms_Å": {"O": [1.96, 1.96, 1.96, 1.96, 1.96, 1.96]}, "guest_off_its_site_Å": 0.0, "largest_move_of_a_host_atom_Å": 0.13, "the_cell's_moment_μB": 0, "highest_filled_orbital": {"eV": -0.17, "percent_on_the_guest": 0}, "lowest_empty_orbital": {"eV": 4.94, "percent_on_the_guest": 36}}, "0": {"no_atom_moved_in_this_functional": true, "nearest_atoms_Å": {"O": [2.2, 2.2, 2.21, 2.21, 2.21, 2.21]}, "guest_off_its_site_Å": 0.0, "largest_move_of_a_host_atom_Å": 0.31, "the_cell's_moment_μB": 0, "highest_filled_orbital": {"eV": 2.71, "percent_on_the_guest": 33}, "lowest_empty_orbital": {"eV": 5.35, "percent_on_the_guest": 0}}}}, "HSE06": {"moments_and_shares": "Hirshfeld's and Voronoi's, in our DFT code", "nearest_atoms_of_the_replaced_atom_Å": {"O": [1.93, 1.93, 1.92, 1.93, 1.93, 1.93]}, "by_charge": {"+2": {"nearest_atoms_Å": {"O": [1.96, 1.96, 1.96, 1.96, 1.96, 1.96]}, "guest_off_its_site_Å": 0.0, "largest_move_of_a_host_atom_Å": 0.13, "the_cell's_moment_μB": 0, "highest_filled_orbital": {"eV": -0.18, "percent_on_the_guest": 0}, "lowest_empty_orbital": {"eV": 6.18, "percent_on_the_guest": 24}}, "0": {"no_atom_moved_in_this_functional": true, "nearest_atoms_Å": {"O": [2.21, 2.21, 2.21, 2.21, 2.21, 2.21]}, "guest_off_its_site_Å": 0.0, "largest_move_of_a_host_atom_Å": 0.31, "the_cell's_moment_μB": 0, "highest_filled_orbital": {"eV": 3.0, "percent_on_the_guest": 28}, "lowest_empty_orbital": {"eV": 6.54, "percent_on_the_guest": 0}}}}, "DD-RSH-CAM": {"moments_and_shares": "Hirshfeld's and Voronoi's, in our DFT code", "nearest_atoms_of_the_replaced_atom_Å": {"O": [1.92, 1.92, 1.92, 1.92, 1.92, 1.92]}, "by_charge": {"+2": {"nearest_atoms_Å": {"O": [1.95, 1.95, 1.96, 1.96, 1.96, 1.96]}, "guest_off_its_site_Å": 0.0, "largest_move_of_a_host_atom_Å": 0.14, "the_cell's_moment_μB": 0, "highest_filled_orbital": {"eV": -0.17, "percent_on_the_guest": 0}, "lowest_empty_orbital": {"eV": 8.19, "percent_on_the_guest": 16}}, "0": {"nearest_atoms_Å": {"O": [2.21, 2.21, 2.21, 2.21, 2.21, 2.21]}, "guest_off_its_site_Å": 0.0, "largest_move_of_a_host_atom_Å": 0.31, "the_cell's_moment_μB": 0, "highest_filled_orbital": {"eV": 3.57, "percent_on_the_guest": 30}, "lowest_empty_orbital": {"eV": 8.35, "percent_on_the_guest": 0}}}}}, "structure": {"host": {"relaxed_in": "r²SCAN", "relaxed_by": "our DFT code", "cell": {"a": 12.01}, "sites": [["Y", "24c", 0.125, 0, 0.25], ["Al", "16a", 0, 0, 0], ["Al", "24d", 0.375, 0, 0.25], ["O", "96h", 0.0307, 0.0504, 0.649]], "starting_structure": "a measured one from the Crystallography Open Database"}, "defect_in_r²SCAN": {"supercell_vectors_Å": [[6.005, 6.005, -6.005], [6.005, 6.005, 6.005], [6.005, -6.005, -6.005]], "the_16_nearest_atoms_from_the_guest_by_charge_Å": {"+2": [["O", 0.36, -0.61, -1.83], ["O", -1.83, 0.36, -0.6], ["O", 1.83, -0.36, 0.61], ["O", -0.36, 0.61, 1.83], ["O", -0.61, -1.83, 0.36], ["O", 0.6, 1.83, -0.36], ["Al", 1.53, 0.02, -3.06], ["Al", 3.06, -1.53, -0.02], ["Al", -1.52, -0.02, 3.06], ["Al", -3.06, 1.53, 0.02], ["Al", -0.02, 3.06, -1.53], ["Al", 0.02, -3.06, 1.53], ["Y", 3.12, 1.54, 0.03], ["Y", -1.54, -0.02, -3.12], ["Y", -3.12, -1.54, -0.02], ["Y", 0.02, 3.12, 1.54]], "0": [["O", -0.37, 0.78, 2.03], ["O", -2.03, 0.37, -0.78], ["O", -0.79, -2.03, 0.37], ["O", 2.03, -0.37, 0.79], ["O", 0.78, 2.03, -0.37], ["O", 0.36, -0.79, -2.03], ["Y", 1.52, 0.05, 3.08], ["Y", -1.53, -0.05, -3.08], ["Y", 3.08, 1.52, 0.05], ["Y", -0.05, -3.08, -1.52], ["Y", 0.05, 3.08, 1.53], ["Y", -3.09, -1.53, -0.05], ["Al", 1.52, -0.02, -3.11], ["Al", -1.52, 0.02, 3.11], ["Al", 0.02, 3.11, -1.52], ["Al", 3.11, -1.52, 0.02]]}}}, "notes": {"on all the methods": ["Charges from +2 to 0 were calculated, in a supercell of 80 atoms whose images lie 10.4 Å apart. There, at one mean-value k-point, away from Γ, VASP relaxed 40 defect structures with PBEsol, and then, with r²SCAN, the best at each charge that the defect held. A relaxation stops, often at its first step in the second functional, once it is predicted to gain under 4 meV more in the first or 8 meV in the second (16 after its first step), and that gain is counted. One that runs out of steps may have up to 50 meV left. The size correction (after Kumagai and Oba) uses a static permittivity of 11.2. Of the structures in PBEsol, 12 began from random distortions on the reported site, at charges of +2, +1 and 0. Where PBEsol left other forms near the best there, the lowest few were relaxed in r²SCAN too. That stage found no clearly lower state that is counted. Each of two sites of Al had its own search through the charges. The numbers here are for the site Al1, on which the defect costs least in r²SCAN, to within 0.05 eV, at a charge of 0.", "No run was made at a negative charge, since the search stops where PBEsol shows no level of the defect's own for more electrons, so such a state isn't ruled out.", "The levels on the other site are only for information, and are from r²SCAN's energies in the first supercell, counted from HSE06's valence-band top. On Al2 it costs 1.87 eV more in mid-gap, and has (+2/+1) at 3.25 eV; (+1/0) at 3.54 eV; (0/−2) at 5.70 eV.", "Only the nearest neighbours are listed, so longer bonds may be left out.", "An element's sites are numbered in the order in which the structure lists them.", "Every value leaves out spin–orbit coupling, which in r²SCAN hardly changes the host's gap.", "The host was relaxed with its symmetry kept. On a coarser k-mesh that both codes took, VASP's gap with the supercell's PAW files differs from our DFT code's in HSE06 by +0.012 eV (+0.2%).", "DD-RSH-CAM's share of exact exchange comes from the electronic permittivity in r²SCAN, and wasn't made self-consistent. Fitted to the screening in the random-phase approximation on r²SCAN's bands, its inverse range is 1.45 Å⁻¹.", "The search can still miss a lower structure. In 91 settled defects of a random sample, twelve further random starting structures at each charge that they held lowered the least energy at some Fermi level by over 0.1 eV in 11, in r²SCAN's first supercell. The median of those falls was 0.4 eV (17% of the gap), and the largest 1.9 eV. Counting unstable charges too, 27 of 424 states fell by over 0.1 eV. This record's values include no such further random structures.", "To scale any error here, 0.1 eV is 1.6% of this crystal's gap in HSE06. The tests and other runs of ours that the methods' notes cite mostly used earlier builds of the programs."], "on r²SCAN": ["Aligned by the mean electrostatic potential, HSE06's valence-band top lies 0.83 eV below r²SCAN's, and its conduction-band bottom 0.31 eV above r²SCAN's, whose gap is 5.12 eV with the supercell's settings. Unless it is said below, a deep level stays put while those edges move, so its depth changes by that edge's shift.", "With r²SCAN, VASP also relaxed the states that are stable or nearly so in a larger supercell, of 160 atoms whose images lie 12.0 Å apart, and corrected them likewise. That changed their energies by 0.00 eV at +2, −0.02 eV at +1 and −0.08 eV at 0. The results include those changes, while the structures and the relaxation that follows a capture are the first cell's. Any other charge takes the change of the nearest one that was repeated. Counting from the valence-band top, the first cell alone gave (+2/0) at 4.16 eV.", "The level (+2/0) takes more than one electron at once (negative U), and there the charge +1 lies 0.28 eV higher.", "At a charge of +2, it has 6 O at 1.96 Å, where Al had 6 O at 1.92 Å. At a charge of 0, it has 6 O at 2.21 Å, where Al had 6 O at 1.92 Å.", "At a charge of 0 the defect can capture a hole from the valence-band top, which frees 3.85 eV. The atoms then move, by 1.5 amu^½ Å in mass-weighted distance, and give 1.26 eV to phonons, so the emission peaks at 2.59 eV. Of that relaxation, 0.41 eV is the correction for the cell's size, mostly for the ions' polarisation beyond it. The motion and its forces are only those within the cell. By the forces that set off that motion, the phonons' mean energy is 69 meV, and so the Huang–Rhys factor is 18. That makes the band 0.69 eV wide at half its height in the cold, and 0.74 eV at 300 K. The two states' parabolas cross 1.3 eV up, which is the classical barrier to capture without light. Any error in HSE06's gap passes into these energies. This capture is at the level (+1/0), 3.85 eV above the valence-band top and 2.40 eV below the conduction-band bottom. That isn't among the levels above, since the state at a charge of +1 misses being stable by 0.28 eV where it comes nearest. In that state, with one unpaired electron and 35% of the atoms' spin on one Sb, it has 6 O at 2.09 Å, where Al had 6 O at 1.92 Å. Stiff modes rule the phonons' mean energy, so the Huang–Rhys factor is a lower bound. The hole is taken from its band's edge, though by this method it first traps itself in this crystal, by 0.66 eV, which would lower the zero-phonon line by as much. In our tests of an earlier version of this method in GaN, emission peaks were 0.15 to 0.9 eV too low, or 4 to 26% of its gap.", "O₂ is taken as no richer than at 1000 K and 1 bar, and all else is at 0 K. With the Fermi level less than 2.69 eV above the valence-band top its energy is below zero, so it would form until it had pushed the Fermi level back.", "HSE06 often makes so wide a gap too narrow, by a few tenths of an eV or, in the widest, by over 2 eV, so levels may lie further from one edge or both than is given, and one just inside the true gap may be missed. The edges' error also passes into the formation energies of charged states, and of those with a shallow or localised carrier.", "The chemical potentials rest on energies at 0 K in r²SCAN, by our DFT code, of the elements, the host and any competing phases, each relaxed within its symmetry and searched for lower magnetic states in small cells. Those phases were picked from lists of known and predicted crystals by earlier calculations and learned potentials' estimates, so one may have been missed. Unmeasured cells that seem to be only the host with a little of the guest weren't counted.", "The formation energy depends only on the difference between the two chemical potentials, and other pairs may give the same.", "The potentials depend on a compound of which our lists have no measured structure. If it isn't really so stable, the defect would usually cost less."], "on HSE06": ["Our DFT code then relaxed the perfect cell and three of the defect's structures in HSE06, on the same lattice. The perfect cell's atoms moved by up to 0.01 Å, which gained 0.02 eV, and the defect's structures were given the same moves beforehand. The valence-band top and the gap of 6.28 eV are HSE06's by our DFT code for the crystal's own cell, whose atoms were relaxed likewise, but on a k-mesh and with its symmetry kept. That widened the gap by 0.03 eV.", "At each structure's end our DFT code searched for a lower electronic state, with the net spin free. The atoms were held in that search, so it can miss a state that is lower only once they have moved. For the states that count it found none more than 0.03 eV lower.", "With r²SCAN, VASP also relaxed the states that are stable or nearly so in a larger supercell, of 160 atoms whose images lie 12.0 Å apart, and corrected them likewise. That changed their energies by 0.00 eV at +2, −0.02 eV at +1 and −0.08 eV at 0. HSE06 wasn't run in that cell, and its energies at those charges are given the same changes. Any other charge takes the change of the nearest one that was repeated.", "As the Fermi level rises through the gap, the defect's charge goes from +2 to 0. (+2/0) lies 4.13 eV above the valence-band top and 2.15 eV below the conduction-band bottom. It takes more than one electron at once (negative U), and there the charge +1 lies 0.36 eV higher. No negative state was found to be stable in the gap.", "Counting from the valence-band top, the study from r²SCAN's energies, in HSE06's gap of 6.25 eV on r²SCAN's structure, has (+2/0) at 4.13 eV.", "At a charge of +2, it has 6 O at 1.96 Å, where Al had 6 O at 1.93 Å. At a charge of 0, it has 6 O at 2.21 Å, where Al had 6 O at 1.93 Å.", "The defect's own relaxation in HSE06 gained 0.00 eV at +2, 0.01 eV at +1 and 0.00 eV at 0.", "The following capture's numbers are only for information, and aren't settled, since one of its two states isn't counted as stable. At a charge of 0 the defect can capture a hole from the valence-band top, which frees 3.77 eV. The atoms then move, by 1.6 amu^½ Å in mass-weighted distance, and give 1.38 eV to phonons, so the emission peaks at 2.40 eV. Of that relaxation, 0.42 eV is the correction for the cell's size, mostly for the ions' polarisation beyond it. The motion and its forces are only those within the cell. By the forces that set off that motion, the phonons' mean energy is 70 meV, and so the Huang–Rhys factor is 20. That makes the band 0.73 eV wide at half its height in the cold, and 0.78 eV at 300 K. The two states' parabolas cross 1.0 eV up, which is the classical barrier to capture without light. Any error in HSE06's gap passes into these energies. This capture is at the level (+1/0), 3.77 eV above the valence-band top and 2.51 eV below the conduction-band bottom. That isn't among the levels above, since the state at a charge of +1 misses being stable by 0.36 eV where it comes nearest. In that state, with one unpaired electron and 30% of the atoms' spin on one Sb, it has 6 O at 2.08 Å, where Al had 6 O at 1.93 Å.", "HSE06 often makes so wide a gap too narrow, by a few tenths of an eV or, in the widest, by over 2 eV, so levels may lie further from one edge or both than is given, and one just inside the true gap may be missed."], "on DD-RSH-CAM": ["Our DFT code then relaxed the perfect cell and three of the defect's structures in DD-RSH-CAM, on the same lattice. The perfect cell's atoms moved by up to 0.02 Å, which gained 0.08 eV, and the defect's structures were given the same moves beforehand. The valence-band top and the gap of 8.08 eV are DD-RSH-CAM's by our DFT code for the crystal's own cell, whose atoms were relaxed likewise, but on a k-mesh and with its symmetry kept. That widened the gap by 0.01 eV. DD-RSH-CAM's share of exact exchange falls from 100% at short range to 29% at long range, which is the inverse of the crystal's electronic permittivity, and is half way between at 0.3 Å.", "At each structure's end our DFT code searched for a lower electronic state, with the net spin free. The atoms were held in that search, so it can miss a state that is lower only once they have moved. For the states that count it found none more than 0.03 eV lower.", "With r²SCAN, VASP also relaxed the states that are stable or nearly so in a larger supercell, of 160 atoms whose images lie 12.0 Å apart, and corrected them likewise. That changed their energies by 0.00 eV at +2, −0.02 eV at +1 and −0.08 eV at 0. DD-RSH-CAM wasn't run in that cell, and its energies at those charges are given the same changes. Any other charge takes the change of the nearest one that was repeated.", "As the Fermi level rises through the gap, the defect's charge goes from +2 to 0. (+2/0) lies 5.57 eV above the valence-band top and 2.51 eV below the conduction-band bottom. It takes more than one electron at once (negative U), and there the charge +1 lies 0.46 eV higher. No negative state was found to be stable in the gap.", "Counting from the valence-band top, the study from r²SCAN's energies, in HSE06's gap of 6.3 eV, has (+2/0) at 4.13 eV. That puts (+2/0) 2.13 eV below HSE06's conduction-band bottom.", "At a charge of +2, it has 6 O at 1.96 Å, where Al had 6 O at 1.92 Å. At a charge of 0, it has 6 O at 2.21 Å, where Al had 6 O at 1.92 Å.", "The defect's own relaxation in DD-RSH-CAM gained 0.03 eV at +2, 0.02 eV at +1 and 0.02 eV at 0.", "The following capture's numbers are only for information, and aren't settled, since one of its two states isn't counted as stable. At a charge of 0 the defect can capture a hole from the valence-band top, which frees 5.11 eV. The atoms then move, by 1.7 amu^½ Å in mass-weighted distance, and give 1.51 eV to phonons, so the emission peaks at 3.60 eV. Of that relaxation, 0.41 eV is the correction for the cell's size, mostly for the ions' polarisation beyond it. The motion and its forces are only those within the cell. By the forces that set off that motion, the phonons' mean energy is 70 meV, and so the Huang–Rhys factor is 22. That makes the band 0.77 eV wide at half its height in the cold, and 0.82 eV at 300 K. The two states' parabolas cross 2.1 eV up, which is the classical barrier to capture without light. Any error in DD-RSH-CAM's gap passes into these energies. This capture is at the level (+1/0), 5.11 eV above the valence-band top and 2.97 eV below the conduction-band bottom. That isn't among the levels above, since the state at a charge of +1 misses being stable by 0.46 eV where it comes nearest. In that state, with one unpaired electron, it has 6 O at 2.08 Å, where Al had 6 O at 1.92 Å.", "In our tests on oxides of Zn, Cd or main-group metals, DD-RSH-CAM's gap was usually wider than the measured one, in nine of them by 0.7 eV on average. So this gap may be too wide, and levels may lie nearer one edge or both than is given."]}, "run_times": ["HSE06 single point, with a search for lower states, in our DFT code, 2 runs (80 atoms): 205 to 283 s each on 8 vCPUs (AMD EPYC).", "HSE06 relaxation, with a search for lower states, in our DFT code, 4 runs (80 atoms): 130 to 1,238 s each on 8 vCPUs (AMD EPYC, Intel Xeon).", "HSE06 band edges of the host in our DFT code (80 atoms): 66 s on 16 vCPUs (AMD EPYC).", "HSE06 relaxation of the host's own cell in our DFT code (80 atoms): 94 s on 8 vCPUs (AMD EPYC).", "HSE06 band edges of the host in our DFT code (80 atoms): 434 s on 8 vCPUs (Intel Xeon).", "DD-RSH-CAM single point, with a search for lower states, in our DFT code, 2 runs (80 atoms): 325 to 570 s each on 8 vCPUs (AMD EPYC, Intel Xeon).", "DD-RSH-CAM relaxation, with a search for lower states, in our DFT code, 4 runs (80 atoms): 237 to 1,077 s each on 8 vCPUs (AMD EPYC, Intel Xeon).", "DD-RSH-CAM band edges of the host in our DFT code (80 atoms): 80 s on 16 vCPUs (AMD EPYC).", "DD-RSH-CAM relaxation of the host's own cell in our DFT code (80 atoms): 570 s on 8 vCPUs (Intel Xeon).", "DD-RSH-CAM band edges of the host in our DFT code (80 atoms): 540 s on 8 vCPUs (Intel Xeon).", "HSE06 single point of a reference in our DFT code, 2 runs (1 to 2 atoms): 11 to 36 s each on 8 vCPUs (AMD EPYC).", "r²SCAN single point, with a search for lower states, in our DFT code, 3 runs (80 atoms): 51 to 124 s each on 8 vCPUs (Intel Xeon).", "r²SCAN single point of a reference in our DFT code, 2 runs (1 to 2 atoms): 3 to 5 s each on 8 vCPUs (AMD EPYC).", "G₀W₀ of the host in our DFT code (80 atoms): 156 s on 16 vCPUs (Intel Xeon).", "G₀W₀ of a doped supercell in our DFT code, 2 runs (80 atoms): 88 to 195 s each on 16 vCPUs (Intel Xeon)."]}